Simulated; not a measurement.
{"formula": "Ta5CrRu4", "space_group": "P4/mmm", "property": "relaxed structure and formation energy", "method": {"name": "r²SCAN", "program": "dft", "known_error": "On alloys and other crystals with few anions or none in our tests, it missed measured formation enthalpies by 0.05 eV per atom and volumes by 1.5% on average. Its competing phases and elements may have used any of our builds. Put on one zero, their energies agreed within 0.13 meV per atom in nine of ten, but about one magnetic run in fifty ended in another state."}, "notes": ["A learned potential took the relaxation's first steps, and DFT finished it. No distortion of lower symmetry was looked for, except any that an order of spins or orbitals brings, so the crystal may be unstable against one.", "The values with spin–orbit coupling rest on a further run, with no atom moved and the spins started along c. All the others leave it out.", "The hull is built from a list of measured and predicted phases of these elements, in the same method. Most of those were relaxed by a learned potential and then loosely by DFT, which in a few left the potential's cell as it was.", "In our tests the cohesive energies of 22 transition metals missed by 0.4 eV per atom on average, and a compound carries its elements' errors in proportion.", "The states at the Fermi level are averaged over about 0.1 eV.", "A label such as Ta1 counts that element's sites, in the structure's order.", "The formation energy is relative to bcc Ta, antiferromagnetic bcc Cr and hcp Ru.", "Our list of phases has no other structure of this formula, so none was compared.", "r²SCAN puts the magnetic metals Cr, Fe and Co too low in energy beside many of their compounds, so one that has been made can seem unstable, most of all where that element is among its competing phases. In our tests, the formation energies of CoSb, Co₂P, Zr₂Co, HfCo₂, FeGe, FeSi and Cr₃Si lay about 0.1 to 0.2 eV per atom above measured ones, but those of Pt's alloys with Cr or Fe (CrPt₃, FePt, FePt₃ and Fe₃Pt) lay about as far below."], "caution": "Some of these results are doubtful; see the notes after them.", "values": {"formation_energy_eV_per_atom": -0.328, "energy_above_hull_meV_per_atom": 44, "cohesive_energy_eV_per_atom": 7.17, "band_gap_eV": 0.0, "states_at_fermi_level_per_eV_per_atom": 0.42, "unenhanced_sommerfeld_coefficient_mJ_per_K2_per_mol_of_atoms": 0.99, "density_g_per_cm3": 14.54, "volume_Å3_per_atom": 15.54, "magnetic_order": "ferromagnetic", "kind_of_order_is_decided_in_this_method": false, "net_moment_μB_per_formula_unit": 0.53, "formation_energy_with_spin_orbit_eV_per_atom": -0.338, "band_gap_with_spin_orbit_eV": 0.0, "states_at_fermi_level_with_spin_orbit_per_eV_per_atom": 0.42, "dimensions_of_bonding": 3, "is_polar": false, "nearest_neighbours_Å": {"Ta–Cr": 2.64, "Ta–Ru": 2.65}, "neighbours": {"Ta1": "8 Ru at 2.86 Å and 6 Ta (4 at 3.09 and 2 at 3.36 Å)", "Ta2": "8 Ru (4 at 2.65 and 4 at 2.72 Å) and 6 Ta (4 at 3.09, 1 at 3.30 and 1 at 3.36 Å)", "Ta3": "4 Cr at 2.64 Å, 4 Ru at 2.75 Å and 6 Ta (1 at 2.98, 4 at 3.09 and 1 at 3.30 Å)", "Cr": "8 Ta at 2.64 Å, 4 Cr at 3.09 Å and 2 Ru at 3.17 Å", "Ru1": "8 Ta (4 at 2.65 and 4 at 2.86 Å) and 5 Ru (4 at 3.09 and 1 at 3.13 Å)", "Ru2": "8 Ta (4 at 2.72 and 4 at 2.75 Å), 5 Ru (4 at 3.09 and 1 at 3.13 Å) and 1 Cr at 3.17 Å"}, "lowest_mixture_of_other_formulas": [{"formula": "TaRu", "space_group": "P2/m", "share_of_atoms": 0.6, "formation_energy_eV_per_atom": -0.429, "structure_is_from": "our own calculations"}, {"formula": "Ta2CrRu", "space_group": "P4/mmm", "share_of_atoms": 0.4, "formation_energy_eV_per_atom": -0.288, "structure_is_from": "OQMD"}], "energy_above_that_mixture_meV_per_atom": 44}, "structure": {"cell": {"a": 3.087, "c": 16.303}, "sites": [["Ta", "1a", 0, 0, 0], ["Ta", "2g", 0, 0, 0.206], ["Ta", "2g", 0, 0, 0.4086], ["Cr", "1d", 0.5, 0.5, 0.5], ["Ru", "2h", 0.5, 0.5, 0.1134], ["Ru", "2h", 0.5, 0.5, 0.3056]], "relaxed_in": "r²SCAN", "before_relaxation": {"source": "a calculated one from the Alexandria database", "space_group": "P4/mmm", "cell": {"a": 3.099, "c": 16.472}, "sites": [["Ta", "1a", 0, 0, 0], ["Ta", "2g", 0, 0, 0.2062], ["Ta", "2g", 0, 0, 0.4089], ["Cr", "1d", 0.5, 0.5, 0.5], ["Ru", "2h", 0.5, 0.5, 0.1121], ["Ru", "2h", 0.5, 0.5, 0.306]]}}, "notes_on_the_results": {"notes": ["Another state ties with parallel spins, which are shown by convention.", "The magnetic order is undecided, since the lowest states are too close to rank with confidence. DFT often gives a metal weak moments that the real one lacks, so this one's may not be real."]}, "run_times": {"relaxation_and_ground_state": ["The learned potential PET-OMat, first guess at the structure, which DFT may not use (10 atoms): 10 s on 4 vCPUs (AMD EPYC).", "r²SCAN single point, 10 runs (10 atoms): from 10 s (256 k-points, light settings) to 39 s (576 k-points, spin-polarised) on 4 vCPUs (AMD EPYC), summing to 3.6 min.", "r²SCAN single point, 12 runs (20 atoms, spin-polarised): from 14 s to 28 s (both of those: 128 k-points, light settings) on 16 vCPUs (AMD EPYC), summing to 4.0 min.", "r²SCAN relaxation, 2 runs (10 atoms, 288 k-points, 5 steps): 10 s and 18 s (spin-polarised) on 16 vCPUs (AMD EPYC).", "r²SCAN single point with band energies (10 atoms, 576 k-points, bands at 162 k-points, spin-polarised): 22 s on 16 vCPUs (AMD EPYC).", "r²SCAN single point with density of states (10 atoms, 162 k-points, 1,296-point k-mesh for the density of states, spin-polarised): 19 s on 16 vCPUs (AMD EPYC).", "r²SCAN+SOC single point with density of states (10 atoms, 162 k-points, 1,296-point k-mesh for the density of states): 47 s on 16 vCPUs (AMD EPYC).", "Together these used 1.8 vCPU-hours."]}}